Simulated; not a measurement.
{"formula": "Ca2NiCoO6", "space_group": "I4/m", "property": "electric field gradients and quadrupole couplings", "method": {"name": "r²SCAN+U (U = 2.4 eV on Ni and 2.3 eV on Co)", "program": "our DFT code", "known_error": "In our tests on 74 crystals, none a known magnet or with a U, 83 quadrupole couplings lay typically 10% from the measured ones, but small ones can be far off, and in four salts with nearly degenerate d orbitals Fe's Mössbauer splittings were mostly 1.6 to 3 times too large."}, "notes": ["The gradients are for atoms at rest. Vzz is the tensor's principal value of largest size. A coupling is the size of eQVzz/h, for the isotope's tabulated quadrupole moment Q (Stone, IAEA, INDC(NDS)-0833, 2021). A site's number counts its element's sites in the structure's order.", "The gradient at Ni is less sure than the known error says. In our repeats of gradients over 0.3 × 10²¹ V/m² that passed our other checks, our DFT code's and VASP's sizes differed by over a quarter at 17 of 48 sites of Ni and 12 of 44 of Ir, against 4% of all others.", "The gradients are those of the magnetic state, whose order, uneven filling of the orbitals or slight distortion can give a site a gradient or an asymmetry that the structure's symmetry forbids. Where it makes a site's atoms differ, the largest is given. An NQR line leaves out the hyperfine field of that order, which would split it.", "The remaining notes are on the crystal's structure and ground state.", "r²SCAN+U can choose the wrong magnetic order, or give one to a crystal that really has none."], "caution": "Some of these results are doubtful; see the notes after them.", "structure": {"cell": {"a": 5.24, "c": 7.568}, "sites": [["Ca", "4d", 0, 0.5, 0.25], ["Ni", "2a", 0, 0, 0], ["Co", "2b", 0, 0, 0.5], ["O", "4e", 0, 0, 0.2584], ["O", "8h", 0.1883, 0.3072, 0]], "relaxed_in": "r²SCAN+U (U = 2.4 eV on Ni and 2.3 eV on Co)", "starting_structure": "a calculated one from the Alexandria database"}, "values": {"sites": {"Ca": {"Vzz_1e21_V_per_m2": -4.02, "asymmetry": 0.0, "isotope": "43Ca", "quadrupole_coupling_size_MHz": 3.96, "highest_NQR_line_MHz": 0.85}, "Ni": {"Vzz_1e21_V_per_m2": 1.74, "asymmetry": 0.0, "isotope": "61Ni", "quadrupole_coupling_size_MHz": 6.83, "highest_NQR_line_MHz": 3.41}, "Co": {"Vzz_1e21_V_per_m2": 14.7, "asymmetry": 0.0, "Vzz_axis": "along c (towards a neighbouring O)", "isotope": "59Co", "quadrupole_coupling_size_MHz": 149, "highest_NQR_line_MHz": 32.0}, "O1": {"Vzz_1e21_V_per_m2": 14.1, "asymmetry": 0.0, "isotope": "17O", "quadrupole_coupling_size_MHz": 8.73, "highest_NQR_line_MHz": 2.62}, "O2": {"Vzz_1e21_V_per_m2": 14.4, "asymmetry": 0.33, "isotope": "17O", "quadrupole_coupling_size_MHz": 8.89, "highest_NQR_line_MHz": 2.61}}}, "ground_state": {"method": "r²SCAN+U", "program": "our DFT code", "energy_above_hull_meV_per_atom": 114, "magnetic_order": "ferromagnetic"}, "notes_on_the_results": {"notes": ["By Löwdin's projections, Co's d orbitals hold 6.92 electrons, and dxy + dx²−y² − (dxz + dyz)/2 − dz² is +0.59, with z along the axis of Vzz. These counts move charge from anions to cations, so they compare only between sites with like neighbours, and to about 0.03 electron. A positive imbalance makes Vzz more positive, but uneven p orbitals, which aren't counted, often outweigh it.", "At Ca, Ni, O1 and O2, a coarser mesh of k-points may change the gradient by up to a quarter, or by 0.04 × 10²¹ V/m² where it is small.", "The remaining notes are on the crystal's structure and ground state.", "The Ni and Co ions lie on a symmetry axis and, by a rough count from the net moment, may have their d level partly filled, and no run started from a Jahn–Teller distortion that alternates from ion to ion. So r²SCAN+U could have missed a gap that needs such a distortion, or an order of the orbitals or charges.", "The electrons with a U may settle in several states, and this is the lowest that a search found in this cell.", "The crystal comes out as a metal with its U, which suits insulators: a U favours moments, and an order of charges or orbitals that would open a gap can be missed."]}, "run_times": {"this_property": ["Our DFT code, r²SCAN+U single point with electric field gradients, 2 runs (10 atoms, spin-polarised): 43 s (12×12×12 k-mesh) and 83 s (16×16×16 k-mesh) on 16 vCPUs (AMD EPYC).", "Our DFT code, r²SCAN+U single point (10 atoms, 10×10×10 k-mesh, spin-polarised): 34 s on 16 vCPUs (AMD EPYC).", "Together these used 43 vCPU-minutes."]}}